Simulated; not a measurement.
{"formula": "Hf2ZrPd2", "space_group": "P4/mbm", "property": "orbital make-up of the electronic states", "method": {"name": "r²SCAN, with Löwdin's projections of the states", "program": "our DFT code", "known_error": "In our tests on 61 crystals, our DFT code and VASP agreed within 0.05 eV on a centre and 1 point on a share nine times in ten, but another choice of orbitals often changes a share by 10 to 60% of itself, and typically moves a centre by 0.1 eV, or by 0.3 for an early metal's d and 0.7 for a metal's p."}, "notes": ["Our DFT code projects the states on free atoms' orbitals, made orthogonal by Löwdin's method, and our own script averages over energy, so counts and shares are approximate.", "A shell's centre is the mean energy of the middle 80% of its filled states, over all its element's atoms, and its marks are the means around their 10% and 90% points. Its count includes its share of the bonds, so a formally empty shell has one too.", "Energies are from the Fermi level, and states are counted down to −12 eV, or −17 for Hf 5d and Zr 4d. A shell may have gaps between its marks, so its centre is a mean and needn't be a level. Weight in a distant band can pull a mark far out, and the centre too.", "Densities of states are of both spins, and are converged to about 5%, except beside narrow peaks and in dips. Those at the Fermi level are averaged over about 0.1 eV, so beside a steep edge they take in its tail.", "The rest of the states lies in shells that aren't named, such as most elements' outer s, or in no orbital, as between the atoms. Most metals' empty p shells aren't projected on, so their neighbours' counts and shares take in part of that weight.", "These states are calculated without spin–orbit coupling, which would split Hf 5d."], "structure": {"cell": {"a": 7.691, "c": 3.282}, "sites": [["Hf", "4g", 0.1682, 0.6682, 0], ["Zr", "2b", 0, 0, 0.5], ["Pd", "4h", 0.3719, 0.8719, 0.5]], "relaxed_in": "r²SCAN", "starting_structure": "a calculated one from the Alexandria database"}, "values": {"filled_shells": {"Hf 5d": {"electrons_per_atom": 2.9, "centre_eV": -2.24, "lower_mark_eV": -4.9, "upper_mark_eV": -0.3}, "Zr 4d": {"electrons_per_atom": 3.0, "centre_eV": -1.44, "lower_mark_eV": -4.3, "upper_mark_eV": -0.2}, "Pd 4d": {"electrons_per_atom": 9.1, "centre_eV": -4.03, "lower_mark_eV": -5.0, "upper_mark_eV": -2.7}}, "states_at_the_fermi_level_per_eV_per_atom": 0.76, "mean_states_per_eV_per_atom_in_ranges_from_the_fermi_level": {"−1.5 to 0 eV": 0.84, "−0.3 to 0 eV": 0.94, "0 to 0.3 eV": 0.65, "0 to 1.5 eV": 0.97}, "shares_at_the_fermi_level_percent": {"Hf 5d": 39, "Zr 4d": 32, "Pd 4d": 8, "the rest": 22}, "states_at_the_fermi_level_per_eV_per_atom_of_its_element": {"Hf 5d": 0.73, "Zr 4d": 1.2, "Pd 4d": 0.15}}, "ground_state": {"method": "r²SCAN", "program": "our DFT code", "energy_above_hull_meV_per_atom": 68, "magnetic_order": "none"}, "notes_on_the_results": {"notes": ["Within 1.5 eV of the Fermi level the density of states, per eV and atom and averaged over about 0.1 eV, is highest (1.46) at +0.50 eV. Within 1.5 eV of the Fermi level it is lowest (0.44) at −1.25 eV."]}, "run_times": {"this_property": ["Our DFT code, r²SCAN single point with density of states (10 atoms, 275 k-points, 1,620-point k-mesh for the density of states): 36 s on 16 vCPUs (Intel Xeon)."]}}